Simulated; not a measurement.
{"formula": "K2Pb2Ge2O7", "space_group": "P-3", "property": "Seebeck coefficient against doping and temperature", "of": {"carriers": "holes"}, "method": {"name": "Boltzmann equation at a constant relaxation time, on r²SCAN's bands with spin–orbit coupling", "program": "The DFT code and BoltzTraP2 26.3.1", "known_error": "In our only tests with gaps over 1 eV in r²SCAN, on three oxides and TiCoSb, whose gaps reach 2.2 eV, it fell short of all 14 measured coefficients, typically by a third."}, "notes": ["BoltzTraP2 interpolated the bands from 197 k-points that symmetry leaves distinct, and misses further points near the edges by about 1 meV.", "Each mass is that of one parabolic band with as many holes and the same conductivity or Seebeck coefficient.", "The values without an axis are for grains of all orientations side by side.", "While one sign of carrier conducts, the coefficient depends on how the relaxation time changes with energy, and not on its length. The second set of values has scattering in proportion to the density of states, which in doped crystals missed measurements by more, nearly always falling short, and sometimes had the wrong sign.", "The highest power factor is sought among the dopings of 10¹⁷ to 10²¹ per cm³ that give the coefficient the carriers' own sign, and leave the Fermi level within 0.5 eV of the gap.", "Doping only moves the Fermi level in the static crystal's bands, which is crude at 10²¹ per cm³. Phonon drag and polarons are left out, and whether the crystal can be so doped or so heated isn't calculated.", "The remaining notes are on the crystal's structure and ground state.", "The gap in r²SCAN is typically 20 to 30% too narrow, by our tests."], "values": {"net_doping_per_cm3": [1e+18, 1e+19, 1e+20, 1e+21], "seebeck_coefficient_microvolt_per_K": {"300 K": [680, 482, 286, 109], "600 K": [750, 552, 354, 159], "900 K": [784, 586, 387, 189]}, "seebeck_coefficient_with_scattering_by_density_of_states_microvolt_per_K": {"300 K": [632, 434, 241, 70], "600 K": [709, 511, 313, 123], "900 K": [754, 556, 358, 165]}, "seebeck_coefficient_by_axis_microvolt_per_K": {"a": {"300 K": [706, 508, 312, 135], "600 K": [783, 585, 387, 192], "900 K": [818, 620, 421, 224]}, "c": {"300 K": [668, 470, 273, 92], "600 K": [726, 528, 329, 130], "900 K": [751, 552, 353, 150]}}, "conductivity_over_relaxation_time_1e18_per_ohm_m_s": {"300 K": [0.0084, 0.084, 0.84, 7.8], "600 K": [0.0069, 0.069, 0.68, 6.2], "900 K": [0.0054, 0.054, 0.53, 4.9]}, "conductivity_over_relaxation_time_by_axis_1e18_per_ohm_m_s": {"a": {"300 K": [0.0042, 0.042, 0.42, 4.7], "600 K": [0.0044, 0.044, 0.44, 4.4], "900 K": [0.004, 0.04, 0.4, 3.9]}, "c": {"300 K": [0.017, 0.17, 1.7, 14], "600 K": [0.012, 0.12, 1.2, 9.8], "900 K": [0.0082, 0.082, 0.81, 6.8]}}, "fermi_level_below_the_valence_band_top_eV": {"300 K": [-0.14, -0.08, -0.02, 0.07], "600 K": [-0.34, -0.22, -0.1, 0.04], "900 K": [-0.56, -0.38, -0.2, -0.01]}, "conductivity_mass_in_electron_masses": {"300 K": [3.3, 3.3, 3.4, 3.6], "600 K": [4.1, 4.1, 4.1, 4.6], "900 K": [5.2, 5.2, 5.3, 5.8]}, "seebeck_mass_in_electron_masses": {"300 K": [4.3, 4.3, 4.2, 4.0], "600 K": [3.6, 3.6, 3.6, 3.3], "900 K": [3.2, 3.2, 3.1, 2.9]}, "highest_power_factor_over_relaxation_time_1e10_W_per_m_K2_s": {"300 K": 10, "600 K": 16, "900 K": 17}, "doping_at_that_power_factor_per_cm3": {"300 K": 5e+20, "600 K": 8e+20, "900 K": 1e+21}, "seebeck_coefficient_at_that_power_factor_microvolt_per_K": {"300 K": 155, "600 K": 181, "900 K": 193}, "gap_of_these_bands_eV": 3.42}, "structure": {"cell": {"a": 5.786, "c": 7.911}, "sites": [["K", "2d", "1/3", "2/3", 0.4241], ["Pb", "2d", "1/3", "2/3", 0.8816], ["Ge", "2c", 0, 0, 0.2255], ["O", "1a", 0, 0, 0], ["O", "6g", 0.1156, 0.3274, 0.708]], "relaxed_in": "r²SCAN", "starting_structure": "a calculated one from the Materials Project"}, "ground_state": {"method": "r²SCAN", "program": "dft", "energy_above_hull_meV_per_atom": 0, "magnetic_order": "none"}, "notes_on_the_results": {"notes": ["The bands have a gap of 3.42 eV, against a gap of 3.51 eV without spin–orbit coupling.", "Within 0.3 eV of their top, the valence bands have maxima at Γ (one valley)."]}, "run_times": {"this_property": ["r²SCAN+SOC single point with band energies, 3 runs (13 atoms, 48 k-points): from 8 s (bands at 38 k-points) to 26 s (bands at 142 k-points) on 16 vCPUs (AMD EPYC), summing to 44 s.", "BoltzTraP2, band interpolation and Boltzmann transport (13 atoms, 12 bands, 197 irreducible k-points): 8 s on 4 vCPUs (AMD EPYC).", "BoltzTraP2, band interpolation and search for valleys (13 atoms, 12 bands, 197 irreducible k-points): 3 s on 4 vCPUs (AMD EPYC).", "Together these used 12 vCPU-minutes."]}}